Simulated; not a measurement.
{"formula": "CuMg2Ta2O8", "space_group": "C2/c", "property": "magnetic ground state among collinear orders", "method": {"name": "r²SCAN+U (U = 3 eV on Cu)", "program": "dft", "known_error": "It can choose the wrong order, or give one to a crystal that really has none, and on three antiferromagnets of divalent Cu in our tests, r²SCAN with a U made the strongest coupling 1.3 to 1.9 times the measured one. Its competing phases and elements may have used any of our builds. Put on one zero, their energies agreed within 0.13 meV per atom in nine of ten, but about one magnetic run in fifty ended in another state."}, "notes": ["The moments are spins alone, and a site's is that within a sphere whose radius is about 0.4 of its atom's shortest bond.", "A label such as O1 counts that element's sites, in the structure's order.", "The values with spin–orbit coupling rest on a further run, with no atom moved and the spins started along c. All the others leave it out.", "In our tests on ten oxides and oxychlorides of divalent Cu, the gap in r²SCAN with a U missed measured ones by 0.4 eV on average, and was from 1.0 too narrow to 0.4 too wide."], "caution": "Some of these results are doubtful; see the notes after them.", "structure": {"cell": {"a": 18.905, "b": 5.979, "c": 5.107, "beta": 91.6}, "sites": [["Cu", "4e", 0, 0.1471, 0.25], ["Mg", "8f", 0.2282, 0.1415, 0.2454], ["Ta", "8f", 0.1156, 0.336, 0.7336], ["O", "8f", 0.0576, 0.1318, 0.5645], ["O", "8f", 0.0718, 0.3893, 0.0667], ["O", "8f", 0.1869, 0.3979, 0.4495], ["O", "8f", 0.1907, 0.1454, 0.8762]], "relaxed_in": "r²SCAN+U (U = 3 eV on Cu)", "starting_structure": "a calculated one from the Materials Project"}, "values": {"magnetic_order": "ferromagnetic", "kind_of_order_is_decided_in_this_method": false, "net_moment_μB_per_formula_unit": 1.0, "magnetisation_T": 0.081, "site_moments_μB": {"Cu": 0.76, "O1": 0.07}, "with_spin_orbit": {"sizes_of_spin_moments_μB": {"Cu": 0.75}, "net_spin_moment_μB_per_formula_unit": 1.0}, "without_it_on_the_same_k_points": {"sizes_of_spin_moments_μB": {"Cu": 0.76}, "net_spin_moment_μB_per_formula_unit": 1.0}, "list_of_orders": [{"order": "spins opposed in none of the Cu–Cu pairs at 3.10 Å, none at 4.93 Å and all at 9.80 Å", "energy_meV_per_magnetic_atom": 0.0}, {"order": "parallel spins", "energy_meV_per_magnetic_atom": 0}, {"order": "spins opposed in none of the Cu–Cu pairs at 3.10 Å, all at 4.93 Å and half at 9.80 Å", "energy_meV_per_magnetic_atom": 0.0}, {"order": "spins opposed in half of the Cu–Cu pairs at 3.10 Å, half at 4.93 Å and none at 9.80 Å", "energy_meV_per_magnetic_atom": 1.7}, {"order": "spins opposed in all of the Cu–Cu pairs at 3.10 Å, none at 4.93 Å and half at 9.80 Å", "energy_meV_per_magnetic_atom": 3.3}]}, "ground_state": {"method": "r²SCAN+U", "program": "dft", "energy_above_hull_meV_per_atom": 55}, "notes_on_the_results": {"notes": ["By their coarse meshes of k-points, the list's energies can be several meV off.", "The magnetic order is undecided, since the lowest states are too close to rank with confidence. One of them has opposed spins and no net moment, and the values are for another.", "This is the lowest state found from 11 collinear starts. The list's distances and energies, per Cu, are from rougher runs with fewer k-points, on the structure relaxed from parallel spins. With the full k-points, and relaxed only where that promised a gain, the best other state lies within 0.1 meV per Cu of it. In the rougher runs, an opposed order at +1.7 meV per Cu has a gap in r²SCAN+U that is 0.17 eV wider than parallel spins'. The list leaves out further states, from +1.7 up.", "The electrons with a U may settle in several states, and this is the lowest that a search found in this cell."]}}